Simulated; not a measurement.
{"material": "P2₁/m TaSe₃(10-1) on Pnma PtSi(100)", "family": "joints between two conductors", "design": {"substrate": "PtSi", "film": "TaSe3", "fit": 1}, "method": "One abrupt interface between two stoichiometric slabs in vacuum, at 0 K, with the film strained to the substrate. Indices are on the axes of each space group's standard setting. Each crystal was relaxed beforehand in r²SCAN+rVV10 in VASP. The learned potential PET-MAD ranked its faces and endings, and with D3 chose the arrangement, and but for magnetic metals and some other magnets set the film's thinning and inner displacements and each slab's far face, which DFT holds as they are. r²SCAN+rVV10 in our DFT code (PAW, 480 eV, dipole correction) relaxed up to 6 Å on each side of the interface, and the same atoms of each slab alone, for up to three pairs of endings. The values are those of the pair with the highest work of separation less the cost of its two cuts, which is the potential's less what the bare slabs gain in DFT.", "check_against_measurements": {"summary": "The works were compared with published values for 30 pairs. The 6 pairs of solid elements, whose values rest on estimated surface energies, were 0.27 J/m² off (root mean square), but the 24 of a metal on a carbide, nitride or boride, mostly measured as liquid drops and then raised by 28% (the median by which the solid metals' calculated surface energies exceed their liquids' measured surface tensions), were 1.3 J/m² too high on average, and their differences hardly beat predicting none (1.15 against 1.26 J/m²). The work functions of 41 faces, nearly all of elements, were 0.31 eV off, and 0.11 eV too low on average. Works between other compounds, and the distance, are unchecked. About a fifth of the library was added after this comparison: most of its magnets, ordered alloys and semimetals, every crystal of over 24 atoms, and those with Pr, Nd or a noble gas.", "properties": {"work of separation": {"bar": "missed, with an error in a change of 1.18 J/m², against a bar of 0.45 and 1.44 for predicting no change", "least_change_taken_as_resolved": "1.45 J/m²"}, "contact potential": {"bar": "missed, with an error in a change of 0.41 eV, against a bar of 0.30 and 0.82 for predicting no change", "least_change_taken_as_resolved": "0.45 eV"}}}, "warnings": ["Nothing tests how far the two crystals would react in time, or whether this interface could be grown. Other faces, endings or oxygen contents can give very different values."], "substrate": {"formula": "PtSi", "space_group": "Pnma", "lattice_lengths_A": [5.611, 3.606, 5.932], "face": "(100)", "cells_in_the_ending": 1, "outer_planes_before_relaxing": "Si, Pt₂ at 1.0 Å, Si at 2.0 Å, Si at 2.8 Å", "on_the_relaxed_bare_face": "each element's outermost atom lies at a depth of 0.0 Å for Si and 0.8 Å for Pt", "bare_work_function_eV": 5.16}, "film": {"formula": "TaSe3", "space_group": "P2_1/m", "lattice_lengths_A": [9.876, 3.516, 10.539], "face": "(10-1)", "cells_in_the_ending": 1, "outer_planes_before_relaxing": "Se, Se at 0.4 Å, Se at 1.1 Å, Ta at 1.7 Å", "on_the_relaxed_bare_face": "each element's outermost atom lies at a depth of 0.0 Å for Se and 1.6 Å for Ta", "note": "The lattice lengths are the unstrained crystal's, and the bare levels the strained film's.", "bare_work_function_eV": 5.26}, "fit": "1 cell of TaSe₃(10-1) on 2 of PtSi(100), with [010] along [010], in 42.8 Å² and 72 atoms; the film is strained by +2.6% and −2.8% in the plane and +0.1% along its normal", "values": {"work_of_separation_J_per_m2": 0.73, "shortest_distance_across_A": 2.36, "contact_potential_eV": 0.09}, "standard_errors": {}, "definitions": {"work_of_separation_J_per_m2": "The energy to part the interface into two relaxed slabs, with the film still strained.", "shortest_distance_across_A": "The shortest distance between an atom of the substrate and one of the film.", "contact_potential_eV": "The film's work function less the substrate's, on the bare faces that join."}, "search": ["the learned potential PET-MAD, with D3's dispersion, relaxed 32 placings, and has a work of separation of 0.76 J/m² for this one", "PtSi ends, before relaxing and in one cell of its face, in Si, Pt₂ at 1.0 Å, Si at 2.0 Å, Si at 2.8 Å", "TaSe₃ ends, before relaxing and in one cell of its face, in Se, Se at 0.4 Å, Se at 1.1 Å, Ta at 1.7 Å"], "other_endings": [], "bonding": "shortest distance across 2.36 Å (Se–Si, the film's atom first); contacts within 1.17 times their covalent radii and 0.7 Å of both atoms' shortest: Se–Si 2.3 per nm² at 2.36 Å, Se–Pt 2.3 per nm² at 2.54 Å", "structure": {"cell_A": [[3.606, 0.0, 0.0], [0.0, 11.863, 0.0], [0.0, 0.0, 43.2]], "symbols": "Si Pt Pt Si Si Pt Pt Si Si Pt Pt Si Si Pt Pt Si Si Pt Pt Si Si Pt Pt Si Si Pt Pt Si Si Pt Pt Si Si Pt Pt Si Si Pt Pt Si Se Se Se Ta Se Se Ta Se Se Ta Se Se Ta Se Se Se Se Se Se Ta Se Se Ta Se Se Ta Se Se Ta Se Se Se", "substrate_atoms": 40, "positions_from_the_learned_potential_A": [[0.89, 0.51, 6.81], [2.7, 1.81, 7.62], [0.89, 4.21, 7.73], [2.7, 5.47, 8.57], [0.9, 2.47, 9.4], [2.7, 1.11, 10.46], [0.89, 4.75, 10.55], [2.7, 3.41, 11.42], [0.9, 0.49, 12.29], [2.7, 1.82, 13.25], [0.9, 4.11, 13.31], [2.7, 5.44, 14.28], [0.89, 2.53, 15.14], [2.69, 1.19, 16.09], [0.89, 4.82, 16.11], [2.7, 3.48, 17.19], [0.91, 0.43, 17.93], [2.71, 1.68, 18.89], [0.91, 4.16, 18.94], [2.71, 5.47, 19.84], [0.89, 6.44, 6.81], [2.7, 7.74, 7.62], [0.89, 10.14, 7.73], [2.7, 11.4, 8.57], [0.9, 8.4, 9.4], [2.7, 7.04, 10.46], [0.89, 10.69, 10.55], [2.7, 9.34, 11.42], [0.9, 6.42, 12.29], [2.7, 7.75, 13.25], [0.9, 10.04, 13.31], [2.7, 11.37, 14.28], [0.89, 8.42, 15.11], [2.69, 7.09, 16.01], [0.89, 10.74, 16.04], [2.7, 9.34, 17.06], [0.91, 6.41, 18.02], [2.71, 7.68, 18.86], [0.91, 10.01, 18.8], [2.71, 11.21, 19.67], [0.9, 3.52, 36.39], [0.9, 6.07, 35.98], [0.89, 8.56, 35.29], [2.7, 4.53, 34.76], [2.7, 1.88, 34.29], [0.9, 11.18, 34.26], [2.7, 9.38, 33.53], [2.7, 6.68, 33.1], [0.9, 4.07, 32.83], [0.9, 1.36, 32.39], [2.7, 11.42, 31.65], [0.9, 8.86, 31.64], [0.9, 6.22, 31.17], [2.7, 2.2, 30.65], [2.7, 4.7, 29.95], [2.7, 7.18, 29.51], [0.9, 10.05, 28.24], [0.9, 0.67, 27.8], [0.89, 3.17, 27.11], [2.7, 11.01, 26.59], [2.7, 8.38, 26.03], [0.9, 5.86, 25.94], [2.7, 4.0, 25.42], [2.7, 1.35, 24.91], [0.9, 10.61, 24.63], [0.9, 7.93, 24.14], [2.71, 6.25, 23.06], [0.9, 3.62, 23.51], [0.89, 1.03, 22.96], [2.7, 8.61, 22.29], [2.7, 11.23, 22.0], [2.7, 2.3, 21.33]], "relaxed_positions_A": [[0.89, 0.51, 6.81], [2.7, 1.81, 7.62], [0.89, 4.21, 7.73], [2.7, 5.47, 8.57], [0.9, 2.47, 9.4], [2.7, 1.11, 10.46], [0.89, 4.75, 10.55], [2.7, 3.41, 11.42], [0.9, 0.49, 12.29], [2.7, 1.82, 13.25], [0.9, 4.11, 13.31], [2.7, 5.44, 14.28], [0.9, 2.53, 15.14], [2.7, 1.19, 16.06], [0.89, 4.83, 16.1], [2.7, 3.47, 17.17], [0.9, 0.43, 17.92], [2.7, 1.65, 18.87], [0.91, 4.1, 18.97], [2.71, 5.44, 19.87], [0.89, 6.44, 6.81], [2.7, 7.74, 7.62], [0.89, 10.14, 7.73], [2.7, 11.4, 8.57], [0.9, 8.4, 9.4], [2.7, 7.04, 10.46], [0.89, 10.69, 10.55], [2.7, 9.34, 11.42], [0.9, 6.42, 12.29], [2.7, 7.75, 13.25], [0.9, 10.04, 13.31], [2.7, 11.37, 14.28], [0.89, 8.42, 15.1], [2.69, 7.09, 16.0], [0.9, 10.76, 16.03], [2.7, 9.34, 17.06], [0.9, 6.34, 18.0], [2.71, 7.61, 18.82], [0.9, 9.98, 18.79], [2.7, 11.17, 19.64], [0.9, 3.67, 36.41], [0.9, 6.22, 35.99], [0.9, 8.7, 35.3], [2.7, 4.68, 34.77], [2.7, 2.03, 34.3], [0.9, 11.33, 34.27], [2.7, 9.53, 33.54], [2.7, 6.82, 33.11], [0.9, 4.22, 32.84], [0.9, 1.51, 32.4], [2.7, 11.57, 31.66], [0.9, 9.0, 31.65], [0.9, 6.37, 31.18], [2.7, 2.35, 30.66], [2.7, 4.85, 29.97], [2.7, 7.33, 29.52], [0.9, 10.2, 28.25], [0.9, 0.82, 27.81], [0.9, 3.32, 27.12], [2.7, 11.16, 26.6], [2.7, 8.52, 26.11], [0.9, 5.98, 26.06], [2.7, 4.17, 25.37], [2.7, 1.47, 24.93], [0.9, 10.73, 24.68], [0.9, 8.03, 24.23], [2.7, 6.28, 23.35], [0.9, 3.7, 23.48], [0.9, 1.07, 23.03], [2.7, 8.75, 22.39], [2.7, 11.28, 21.99], [2.7, 2.22, 21.35]], "largest_force_eV_per_A": 0.053}, "run_times": ["structure search with the learned potential PET-MAD and D3 (72 atoms): 154 s on 16 vCPUs (AMD EPYC).", "r²SCAN+rVV10 relaxation of a slab in our DFT code, 3 runs (32 to 72 atoms): 68 to 452 s each on 16 vCPUs (Intel Xeon).", "r²SCAN+rVV10 single point of a slab in our DFT code, 3 runs (32 to 72 atoms): 54 to 206 s each on 16 vCPUs (Intel Xeon)."]}